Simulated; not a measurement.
{"material": "amorphous Mg₀.₆Ti₀.₄O₁.₄ on GaN", "family": "amorphous insulators on GaN and silicon carbide", "design": {"channel": "GaN", "host": "Mg", "guest": "Ti", "share": 0.4, "nitrogen": 0}, "what": "one periodic stack of amorphous Mg₀.₆Ti₀.₄O₁.₄ and GaN(0001), with two interfaces", "formula": "Ga120Mg30Ti20H18N120O79", "method": "Quenched from the melt with the learned potential PET-MAD, and partly relaxed in r²SCAN with the channel's inner planes held. The barriers use this stack's line-up, HSE06 edges for the channel, and dielectric-dependent PBE0 edges for the vibrating glass. The channel is two mirrored halves, whose backs are capped with hydrogen and face each other across a gap.", "check_against_measurements": {"summary": "Barriers for holes were compared with 18 photoemission values from three groups, mostly of simple oxides on GaN. A change of insulator within one group's values was 0.63 eV off, against 1.03 eV for predicting no change, but among the metal oxides alone it was hardly better than predicting no change. Barriers for electrons failed the same check (1.6 eV off, no better than no change), and oxynitrides, the interface's own dipole and the other properties are unchecked.", "properties": {"barrier for holes": {"bar": "missed, with an error in a change of 0.63 eV, where 0.5 was allowed and predicting no change gives 1.03", "least_change_taken_as_resolved": "0.65 eV"}}, "failed": {"barrier for electrons": "an error in a change of 1.63 eV, against a bar of 0.50 and 1.60 for predicting no change"}}, "known_limit": "Against 12 measured cases on GaN and SiC, ten of this method's conduction edges were within about 0.8 eV, as often high as low. MgO's was about 3 eV too low, and that of an oxide of Al and Ti 1.5 eV too high. So a change in the barrier for electrons between insulators was no better than predicting none.", "caveats": ["By our own rule, a cell is partly crystallised if its cations' strongest Bragg peak is over half a perfect crystal's. Glassy ones have 0.15 to 0.4 of it, and some lie between.", "The hybrid's gaps of these glasses can miss those of real films by about 2 eV either way. Silica's is 9.9 eV against a measured 8.9 (Afanas'ev and Stesmans, 2000), and MgO's barriers on GaN are 2.3 eV for holes and 0.1 for electrons, against a measured 1.2 and 2.8 (Supardan and colleagues, 2019)."], "why_null": "On GaN, this method put the conduction edge about 3 eV too low for MgO, and 1.5 eV too high for an oxide of Al and Ti, so it gives no barrier for electrons for insulators like those.", "against_photoemission": "This very pair wasn't compared. In the check's MgO on GaN, the insulator's conduction edge over the channel's valence edge is 2.91 eV below one group's measured value, and the barrier for holes is 1.12 eV above one group's measured value. This design may miss by another amount.", "quench_ps": 13.8, "partly_crystallised": false, "strongest_bragg_peak_of_the_cations": 0.427, "barriers_ev": {"electrons": null, "holes": 1.394}, "r2scan_gap_at_one_k_point_ev": 2.059, "largest_force_left_ev_angstrom": 0.052, "structure_from_learned_potential": {"lattice_angstrom": [[9.567, 5.524, 0.0], [-9.567, 5.524, 0.0], [0.0, 0.0, 46.182]], "sites_fractional": [["Ga", 0.0036, 0.5062, 0.6064], ["Ga", 0.1711, 0.843, 0.6072], ["Ga", 0.0034, 0.007, 0.607], ["Ga", 0.1703, 0.3391, 0.6058], ["Ga", 0.3388, 0.6748, 0.6064], ["Ga", 0.3394, 0.1744, 0.6082], ["Ga", 0.5086, 0.5071, 0.6073], ["Ga", 0.6703, 0.8399, 0.6048], ["Ga", 0.5043, 0.0124, 0.6083], ["Ga", 0.6736, 0.3408, 0.609], ["Ga", 0.8397, 0.6733, 0.6073], ["Ga", 0.8356, 0.1683, 0.6092], ["N", 0.1709, 0.6743, 0.5935], ["N", 0.3381, 0.0081, 0.5934], ["N", 0.1719, 0.1731, 0.5936], ["N", 0.3402, 0.507, 0.5937], ["N", 0.5029, 0.8427, 0.5938], ["N", 0.5064, 0.3395, 0.5938], ["N", 0.673, 0.6736, 0.5928], ["N", 0.837, 0.0059, 0.593], ["N", 0.673, 0.174, 0.5942], ["N", 0.8381, 0.5065, 0.5936], ["N", 0.0032, 0.8402, 0.5932], ["N", 0.0005, 0.3361, 0.5939], ["Ga", 0.1671, 0.6679, 0.5512], ["Ga", 0.3342, 0.0012, 0.5514], ["Ga", 0.1677, 0.1671, 0.5513], ["Ga", 0.3348, 0.501, 0.5512], ["Ga", 0.5001, 0.835, 0.5512], ["Ga", 0.5009, 0.3337, 0.5517], ["Ga", 0.6676, 0.6671, 0.5509], ["Ga", 0.8343, 0.0014, 0.551], ["Ga", 0.6676, 0.1677, 0.5519], ["Ga", 0.8332, 0.5004, 0.5514], ["Ga", 0.0002, 0.834, 0.5512], ["Ga", 0.9991, 0.3329, 0.5514], ["N", 0.0, 0.5, 0.5374], ["N", 0.1667, 0.8333, 0.5374], ["N", 0.0, 0.0, 0.5374], ["N", 0.1667, 0.3333, 0.5374], ["N", 0.3333, 0.6667, 0.5374], ["N", 0.3333, 0.1667, 0.5374], ["N", 0.5, 0.5, 0.5374], ["N", 0.6667, 0.8333, 0.5374], ["N", 0.5, 0.0, 0.5374], ["N", 0.6667, 0.3333, 0.5374], ["N", 0.8333, 0.6667, 0.5374], ["N", 0.8333, 0.1667, 0.5374], ["Ga", 0.0, 0.5, 0.4951], ["Ga", 0.1667, 0.8333, 0.4951], ["Ga", 0.0, 0.0, 0.4951], ["Ga", 0.1667, 0.3333, 0.4951], ["Ga", 0.3333, 0.6667, 0.4951], ["Ga", 0.3333, 0.1667, 0.4951], ["Ga", 0.5, 0.5, 0.4951], ["Ga", 0.6667, 0.8333, 0.4951], ["Ga", 0.5, 0.0, 0.4951], ["Ga", 0.6667, 0.3333, 0.4951], ["Ga", 0.8333, 0.6667, 0.4951], ["Ga", 0.8333, 0.1667, 0.4951], ["N", 0.1667, 0.6667, 0.4812], ["N", 0.3333, 1.0, 0.4812], ["N", 0.1667, 0.1667, 0.4812], ["N", 0.3333, 0.5, 0.4812], ["N", 0.5, 0.8333, 0.4812], ["N", 0.5, 0.3333, 0.4812], ["N", 0.6667, 0.6667, 0.4812], ["N", 0.8333, 1.0, 0.4812], ["N", 0.6667, 0.1667, 0.4812], ["N", 0.8333, 0.5, 0.4812], ["N", 0.0, 0.8333, 0.4812], ["N", 1.0, 0.3333, 0.4812], ["Ga", 0.1667, 0.6667, 0.4388], ["Ga", 0.3333, 1.0, 0.4388], ["Ga", 0.1667, 0.1667, 0.4388], ["Ga", 0.3333, 0.5, 0.4388], ["Ga", 0.5, 0.8333, 0.4388], ["Ga", 0.5, 0.3333, 0.4388], ["Ga", 0.6667, 0.6667, 0.4388], ["Ga", 0.8333, 1.0, 0.4388], ["Ga", 0.6667, 0.1667, 0.4388], ["Ga", 0.8333, 0.5, 0.4388], ["Ga", 0.0, 0.8333, 0.4388], ["Ga", 1.0, 0.3333, 0.4388], ["N", 0.0, 0.5, 0.425], ["N", 0.1667, 0.8333, 0.425], ["N", 0.0, 0.0, 0.425], ["N", 0.1667, 0.3333, 0.425], ["N", 0.3333, 0.6667, 0.425], ["N", 0.3333, 0.1667, 0.425], ["N", 0.5, 0.5, 0.425], ["N", 0.6667, 0.8333, 0.425], ["N", 0.5, 0.0, 0.425], ["N", 0.6667, 0.3333, 0.425], ["N", 0.8333, 0.6667, 0.425], ["N", 0.8333, 0.1667, 0.425], ["Ga", 0.0, 0.5, 0.3826], ["Ga", 0.1667, 0.8333, 0.3826], ["Ga", 0.0, 0.0, 0.3826], ["Ga", 0.1667, 0.3333, 0.3826], ["Ga", 0.3333, 0.6667, 0.3826], ["Ga", 0.3333, 0.1667, 0.3826], ["Ga", 0.5, 0.5, 0.3826], ["Ga", 0.6667, 0.8333, 0.3826], ["Ga", 0.5, 0.0, 0.3826], ["Ga", 0.6667, 0.3333, 0.3826], ["Ga", 0.8333, 0.6667, 0.3826], ["Ga", 0.8333, 0.1667, 0.3826], ["N", 0.1667, 0.6667, 0.3687], ["N", 0.3333, 1.0, 0.3687], ["N", 0.1667, 0.1667, 0.3687], ["N", 0.3333, 0.5, 0.3687], ["N", 0.5, 0.8333, 0.3687], ["N", 0.5, 0.3333, 0.3687], ["N", 0.6667, 0.6667, 0.3687], ["N", 0.8333, 1.0, 0.3687], ["N", 0.6667, 0.1667, 0.3687], ["N", 0.8333, 0.5, 0.3687], ["N", 0.0, 0.8333, 0.3687], ["N", 1.0, 0.3333, 0.3687], ["H", 0.3333, 1.0, 0.3466], ["H", 0.1667, 0.1667, 0.3466], ["H", 0.3333, 0.5, 0.3466], ["H", 0.5, 0.8333, 0.3466], ["H", 0.6667, 0.6667, 0.3466], ["H", 0.6667, 0.1667, 0.3466], ["H", 0.8333, 0.5, 0.3466], ["H", 0.0, 0.8333, 0.3466], ["H", 1.0, 0.3333, 0.3466], ["Ga", 0.9995, 0.4987, 0.9978], ["Ga", 0.168, 0.8347, 0.9972], ["Ga", 0.0023, 0.0004, 0.998], ["Ga", 0.1627, 0.331, 0.0018], ["Ga", 0.333, 0.667, 0.9999], ["Ga", 0.3345, 0.1695, 0.9997], ["Ga", 0.502, 0.5009, 0.002], ["Ga", 0.6677, 0.8315, 0.0005], ["Ga", 0.4999, 0.9998, 0.0], ["Ga", 0.6667, 0.3329, 0.0009], ["Ga", 0.8346, 0.6684, 0.998], ["Ga", 0.8317, 0.1663, 0.0008], ["N", 0.165, 0.666, 0.0125], ["N", 0.3339, 0.001, 0.0134], ["N", 0.166, 0.1658, 0.0139], ["N", 0.3321, 0.4987, 0.0142], ["N", 0.5008, 0.8336, 0.0138], ["N", 0.5015, 0.3341, 0.0145], ["N", 0.6695, 0.6667, 0.0142], ["N", 0.835, 0.9996, 0.0135], ["N", 0.6649, 0.166, 0.0144], ["N", 0.8345, 0.5017, 0.0128], ["N", 0.0002, 0.8332, 0.0127], ["N", 0.998, 0.334, 0.0142], ["Ga", 0.166, 0.6668, 0.0552], ["Ga", 0.333, 0.9997, 0.0556], ["Ga", 0.1663, 0.1658, 0.0561], ["Ga", 0.3331, 0.5001, 0.0564], ["Ga", 0.5003, 0.8335, 0.0561], ["Ga", 0.5, 0.3328, 0.0565], ["Ga", 0.668, 0.667, 0.0563], ["Ga", 0.8343, 0.0, 0.0558], ["Ga", 0.6662, 0.1663, 0.0564], ["Ga", 0.8341, 0.5009, 0.0555], ["Ga", 0.0002, 0.8334, 0.0552], ["Ga", 0.9996, 0.334, 0.0563], ["N", 0.0, 0.5, 0.0701], ["N", 0.1667, 0.8333, 0.0701], ["N", 0.0, 0.0, 0.0701], ["N", 0.1667, 0.3333, 0.0701], ["N", 0.3333, 0.6667, 0.0701], ["N", 0.3333, 0.1667, 0.0701], ["N", 0.5, 0.5, 0.0701], ["N", 0.6667, 0.8333, 0.0701], ["N", 0.5, 0.0, 0.0701], ["N", 0.6667, 0.3333, 0.0701], ["N", 0.8333, 0.6667, 0.0701], ["N", 0.8333, 0.1667, 0.0701], ["Ga", 0.0, 0.5, 0.1125], ["Ga", 0.1667, 0.8333, 0.1125], ["Ga", 0.0, 0.0, 0.1125], ["Ga", 0.1667, 0.3333, 0.1125], ["Ga", 0.3333, 0.6667, 0.1125], ["Ga", 0.3333, 0.1667, 0.1125], ["Ga", 0.5, 0.5, 0.1125], ["Ga", 0.6667, 0.8333, 0.1125], ["Ga", 0.5, 0.0, 0.1125], ["Ga", 0.6667, 0.3333, 0.1125], ["Ga", 0.8333, 0.6667, 0.1125], ["Ga", 0.8333, 0.1667, 0.1125], ["N", 0.1667, 0.6667, 0.1263], ["N", 0.3333, 1.0, 0.1263], ["N", 0.1667, 0.1667, 0.1263], ["N", 0.3333, 0.5, 0.1263], ["N", 0.5, 0.8333, 0.1263], ["N", 0.5, 0.3333, 0.1263], ["N", 0.6667, 0.6667, 0.1263], ["N", 0.8333, 1.0, 0.1263], ["N", 0.6667, 0.1667, 0.1263], ["N", 0.8333, 0.5, 0.1263], ["N", 0.0, 0.8333, 0.1263], ["N", 1.0, 0.3333, 0.1263], ["Ga", 0.1667, 0.6667, 0.1687], ["Ga", 0.3333, 1.0, 0.1687], ["Ga", 0.1667, 0.1667, 0.1687], ["Ga", 0.3333, 0.5, 0.1687], ["Ga", 0.5, 0.8333, 0.1687], ["Ga", 0.5, 0.3333, 0.1687], ["Ga", 0.6667, 0.6667, 0.1687], ["Ga", 0.8333, 1.0, 0.1687], ["Ga", 0.6667, 0.1667, 0.1687], ["Ga", 0.8333, 0.5, 0.1687], ["Ga", 0.0, 0.8333, 0.1687], ["Ga", 1.0, 0.3333, 0.1687], ["N", 0.0, 0.5, 0.1826], ["N", 0.1667, 0.8333, 0.1826], ["N", 0.0, 0.0, 0.1826], ["N", 0.1667, 0.3333, 0.1826], ["N", 0.3333, 0.6667, 0.1826], ["N", 0.3333, 0.1667, 0.1826], ["N", 0.5, 0.5, 0.1826], ["N", 0.6667, 0.8333, 0.1826], ["N", 0.5, 0.0, 0.1826], ["N", 0.6667, 0.3333, 0.1826], ["N", 0.8333, 0.6667, 0.1826], ["N", 0.8333, 0.1667, 0.1826], ["Ga", 0.0, 0.5, 0.225], ["Ga", 0.1667, 0.8333, 0.225], ["Ga", 0.0, 0.0, 0.225], ["Ga", 0.1667, 0.3333, 0.225], ["Ga", 0.3333, 0.6667, 0.225], ["Ga", 0.3333, 0.1667, 0.225], ["Ga", 0.5, 0.5, 0.225], ["Ga", 0.6667, 0.8333, 0.225], ["Ga", 0.5, 0.0, 0.225], ["Ga", 0.6667, 0.3333, 0.225], ["Ga", 0.8333, 0.6667, 0.225], ["Ga", 0.8333, 0.1667, 0.225], ["N", 0.1667, 0.6667, 0.2388], ["N", 0.3333, 1.0, 0.2388], ["N", 0.1667, 0.1667, 0.2388], ["N", 0.3333, 0.5, 0.2388], ["N", 0.5, 0.8333, 0.2388], ["N", 0.5, 0.3333, 0.2388], ["N", 0.6667, 0.6667, 0.2388], ["N", 0.8333, 1.0, 0.2388], ["N", 0.6667, 0.1667, 0.2388], ["N", 0.8333, 0.5, 0.2388], ["N", 0.0, 0.8333, 0.2388], ["N", 1.0, 0.3333, 0.2388], ["H", 0.3333, 1.0, 0.2609], ["H", 0.1667, 0.1667, 0.2609], ["H", 0.3333, 0.5, 0.2609], ["H", 0.5, 0.8333, 0.2609], ["H", 0.6667, 0.6667, 0.2609], ["H", 0.6667, 0.1667, 0.2609], ["H", 0.8333, 0.5, 0.2609], ["H", 0.0, 0.8333, 0.2609], ["H", 1.0, 0.3333, 0.2609], ["O", 0.4329, 0.4656, 0.8585], ["O", 0.0234, 0.7071, 0.6935], ["Ti", 0.9019, 0.3577, 0.7904], ["O", 0.6841, 0.1569, 0.8663], ["Ti", 0.4865, 0.5054, 0.7842], ["Mg", 0.6231, 0.5083, 0.8703], ["Ti", 0.3368, 0.4931, 0.9435], ["Ti", 0.177, 0.5125, 0.6613], ["O", 0.2153, 0.7426, 0.7526], ["Mg", 0.7004, 0.201, 0.6722], ["O", 0.6086, 0.298, 0.7576], ["O", 0.0061, 0.0086, 0.9577], ["O", 0.1724, 0.8781, 0.6461], ["Mg", 0.8465, 0.0716, 0.7758], ["O", 0.433, 0.3313, 0.8012], ["O", 0.0065, 0.0314, 0.6467], ["Mg", 0.8192, 0.4906, 0.9384], ["O", 0.3407, 0.1863, 0.9603], ["O", 0.1999, 0.0348, 0.913], ["O", 0.6803, 0.9674, 0.6963], ["O", 0.8303, 0.6653, 0.957], ["O", 0.9857, 0.0403, 0.7551], ["Ti", 0.5998, 0.3064, 0.8064], ["Mg", 0.1751, 0.175, 0.9361], ["Ti", 0.3217, 0.4827, 0.7221], ["Mg", 0.1983, 0.7244, 0.7112], ["O", 0.8017, 0.8212, 0.9134], ["Mg", 0.3373, 0.0227, 0.9412], ["O", 0.671, 0.0088, 0.9165], ["O", 0.1753, 0.0142, 0.6905], ["O", 0.0526, 0.9761, 0.8537], ["O", 0.6624, 0.3243, 0.9601], ["O", 0.8349, 0.2291, 0.7569], ["Mg", 0.5017, 0.1479, 0.8722], ["O", 0.8399, 0.936, 0.8043], ["O", 0.1739, 0.3574, 0.6462], ["O", 0.0295, 0.7929, 0.8927], ["O", 0.1712, 0.4714, 0.9149], ["O", 0.338, 0.3681, 0.9174], ["Mg", 0.5336, 0.3595, 0.6693], ["O", 0.5827, 0.3375, 0.8447], ["O", 0.3279, 0.1542, 0.8614], ["O", 0.4214, 0.6852, 0.7336], ["O", 0.3512, 0.1934, 0.648], ["O", 0.9676, 0.1787, 0.9124], ["Mg", 0.6903, 0.0712, 0.8304], ["O", 0.5845, 0.9357, 0.7582], ["Mg", 0.8354, 0.0011, 0.9412], ["Mg", 0.8894, 0.848, 0.7731], ["Mg", 0.6207, 0.1272, 0.7614], ["O", 0.3558, 0.8834, 0.6921], ["O", 0.9587, 0.4967, 0.7556], ["Mg", 0.4966, 0.3378, 0.936], ["O", 0.6604, 0.8296, 0.6453], ["O", 0.6929, 0.3511, 0.6485], ["Ti", 0.1747, 0.9547, 0.8771], ["O", 0.8219, 0.3031, 0.9157], ["Mg", 0.6931, 0.813, 0.8312], ["O", 0.5052, 0.0257, 0.6485], ["Mg", 0.3924, 0.7611, 0.7731], ["Mg", 0.8198, 0.6243, 0.8156], ["Mg", 0.3386, 0.526, 0.8862], ["Mg", 0.7733, 0.4103, 0.7316], ["Ti", 0.6616, 0.1732, 0.9382], ["O", 0.5182, 0.1697, 0.9157], ["O", 0.1604, 0.3491, 0.7411], ["Mg", 0.9878, 0.3601, 0.7258], ["O", 0.5011, 0.503, 0.9615], ["Ti", 0.6094, 0.837, 0.7279], ["O", 0.2663, 0.7635, 0.8065], ["Mg", 0.8583, 0.5127, 0.6734], ["Ti", 0.7946, 0.1168, 0.8886], ["Ti", 0.0908, 0.6608, 0.7804], ["Ti", 0.3514, 0.0306, 0.6756], ["Mg", 0.2266, 0.4866, 0.8227], ["O", 0.9781, 0.4739, 0.9577], ["O", 0.8143, 0.0088, 0.8603], ["O", 0.8518, 0.6829, 0.6478], ["O", 0.8575, 0.8533, 0.6851], ["Ti", 0.3591, 0.7984, 0.8414], ["O", 0.0738, 0.494, 0.8022], ["O", 0.2943, 0.6236, 0.8554], ["O", 0.3315, 0.9195, 0.8652], ["O", 0.8796, 0.2014, 0.8106], ["Ti", 0.1233, 0.1594, 0.7327], ["O", 0.6631, 0.5129, 0.9132], ["Mg", 0.5, 0.8575, 0.6677], ["O", 0.7525, 0.6845, 0.8494], ["O", 0.6722, 0.8228, 0.9603], ["Ti", 0.0123, 0.3501, 0.9334], ["O", 0.4714, 0.4707, 0.7442], ["O", 0.159, 0.3385, 0.9608], ["O", 0.6939, 0.4926, 0.702], ["O", 0.3341, 0.6699, 0.6474], ["O", 0.1817, 0.5299, 0.7008], ["O", 0.5044, 0.0006, 0.959], ["O", 0.4868, 0.1857, 0.6951], ["O", 0.6668, 0.6118, 0.791], ["Ti", 0.6854, 0.6976, 0.6647], ["Ti", 0.8676, 0.0285, 0.6745], ["Mg", 0.8874, 0.832, 0.8753], ["O", 0.5441, 0.8667, 0.8309], ["Mg", 0.4605, 0.2805, 0.7312], ["O", 0.0249, 0.5145, 0.6468], ["O", 0.3849, 0.5844, 0.7934], ["O", 0.3533, 0.6622, 0.9605], ["O", 0.731, 0.7935, 0.744], ["O", 0.1785, 0.2846, 0.8315], ["Mg", 0.0227, 0.8502, 0.9355], ["Mg", 0.1867, 0.1981, 0.6675], ["Mg", 0.5126, 0.8286, 0.9405], ["O", 0.8451, 0.3502, 0.6988], ["O", 0.82, 0.1628, 0.9612], ["O", 0.0144, 0.1545, 0.6965], ["O", 0.5791, 0.682, 0.6956], ["O", 0.9758, 0.733, 0.7877], ["O", 0.5893, 0.1409, 0.8041], ["O", 0.3299, 0.3689, 0.696], ["Mg", 0.9859, 0.0904, 0.8329], ["O", 0.1762, 0.8549, 0.9584], ["O", 0.2717, 0.1594, 0.7428], ["Ti", 0.3461, 0.2971, 0.8407], ["O", 0.7941, 0.4314, 0.8059], ["Mg", 0.6548, 0.6093, 0.7258], ["Ti", 0.0291, 0.8477, 0.6733], ["Ti", 0.6709, 0.6727, 0.9326], ["O", 0.5559, 0.5276, 0.6464], ["O", 0.4934, 0.6506, 0.9165], ["O", 0.8207, 0.1378, 0.6493]]}, "structure_after_r2scan": {"lattice_angstrom": [[9.567, 5.524, 0.0], [-9.567, 5.524, 0.0], [0.0, 0.0, 46.182]], "sites_fractional": [["Ga", 0.0001, 0.5015, 0.6071], ["Ga", 0.1672, 0.8395, 0.6084], ["Ga", 0.9989, 0.0021, 0.6075], ["Ga", 0.1672, 0.3342, 0.6058], ["Ga", 0.3352, 0.6697, 0.6067], ["Ga", 0.3355, 0.1687, 0.6084], ["Ga", 0.5053, 0.5016, 0.6073], ["Ga", 0.6671, 0.8352, 0.6051], ["Ga", 0.5, 0.0063, 0.6084], ["Ga", 0.6691, 0.3357, 0.6094], ["Ga", 0.8368, 0.6689, 0.6075], ["Ga", 0.8309, 0.1629, 0.6093], ["N", 0.1675, 0.6709, 0.5942], ["N", 0.334, 0.0026, 0.5937], ["N", 0.1681, 0.1679, 0.5938], ["N", 0.3371, 0.5027, 0.5938], ["N", 0.4998, 0.8379, 0.594], ["N", 0.5024, 0.3341, 0.5939], ["N", 0.6702, 0.6692, 0.593], ["N", 0.8335, 0.0015, 0.593], ["N", 0.6685, 0.1689, 0.5945], ["N", 0.8347, 0.5017, 0.594], ["N", 0.0006, 0.8363, 0.5936], ["N", 0.9973, 0.3319, 0.5942], ["Ga", 0.1666, 0.6677, 0.5516], ["Ga", 0.3335, 0.0004, 0.5516], ["Ga", 0.1672, 0.1664, 0.5514], ["Ga", 0.3344, 0.5005, 0.5513], ["Ga", 0.4998, 0.8346, 0.5513], ["Ga", 0.5005, 0.333, 0.5517], ["Ga", 0.6675, 0.6667, 0.551], ["Ga", 0.8339, 0.001, 0.5511], ["Ga", 0.6671, 0.1672, 0.552], ["Ga", 0.8329, 0.4999, 0.5516], ["Ga", 0.0001, 0.8337, 0.5515], ["Ga", 0.9987, 0.3325, 0.5516], ["N", 0.0, 0.5, 0.5374], ["N", 0.1667, 0.8333, 0.5374], ["N", 0.0, 0.0, 0.5374], ["N", 0.1667, 0.3333, 0.5374], ["N", 0.3333, 0.6667, 0.5374], ["N", 0.3333, 0.1667, 0.5374], ["N", 0.5, 0.5, 0.5374], ["N", 0.6667, 0.8333, 0.5374], ["N", 0.5, 0.0, 0.5374], ["N", 0.6667, 0.3333, 0.5374], ["N", 0.8333, 0.6667, 0.5374], ["N", 0.8333, 0.1667, 0.5374], ["Ga", 0.0, 0.5, 0.4951], ["Ga", 0.1667, 0.8333, 0.4951], ["Ga", 0.0, 0.0, 0.4951], ["Ga", 0.1667, 0.3333, 0.4951], ["Ga", 0.3333, 0.6667, 0.4951], ["Ga", 0.3333, 0.1667, 0.4951], ["Ga", 0.5, 0.5, 0.4951], ["Ga", 0.6667, 0.8333, 0.4951], ["Ga", 0.5, 0.0, 0.4951], ["Ga", 0.6667, 0.3333, 0.4951], ["Ga", 0.8333, 0.6667, 0.4951], ["Ga", 0.8333, 0.1667, 0.4951], ["N", 0.1667, 0.6667, 0.4812], ["N", 0.3333, 1.0, 0.4812], ["N", 0.1667, 0.1667, 0.4812], ["N", 0.3333, 0.5, 0.4812], ["N", 0.5, 0.8333, 0.4812], ["N", 0.5, 0.3333, 0.4812], ["N", 0.6667, 0.6667, 0.4812], ["N", 0.8333, 1.0, 0.4812], ["N", 0.6667, 0.1667, 0.4812], ["N", 0.8333, 0.5, 0.4812], ["N", 0.0, 0.8333, 0.4812], ["N", 1.0, 0.3333, 0.4812], ["Ga", 0.1667, 0.6667, 0.4388], ["Ga", 0.3333, 1.0, 0.4388], ["Ga", 0.1667, 0.1667, 0.4388], ["Ga", 0.3333, 0.5, 0.4388], ["Ga", 0.5, 0.8333, 0.4388], ["Ga", 0.5, 0.3333, 0.4388], ["Ga", 0.6667, 0.6667, 0.4388], ["Ga", 0.8333, 1.0, 0.4388], ["Ga", 0.6667, 0.1667, 0.4388], ["Ga", 0.8333, 0.5, 0.4388], ["Ga", 0.0, 0.8333, 0.4388], ["Ga", 1.0, 0.3333, 0.4388], ["N", 0.0, 0.5, 0.425], ["N", 0.1667, 0.8333, 0.425], ["N", 0.0, 0.0, 0.425], ["N", 0.1667, 0.3333, 0.425], ["N", 0.3333, 0.6667, 0.425], ["N", 0.3333, 0.1667, 0.425], ["N", 0.5, 0.5, 0.425], ["N", 0.6667, 0.8333, 0.425], ["N", 0.5, 0.0, 0.425], ["N", 0.6667, 0.3333, 0.425], ["N", 0.8333, 0.6667, 0.425], ["N", 0.8333, 0.1667, 0.425], ["Ga", 0.0, 0.5, 0.3826], ["Ga", 0.1667, 0.8333, 0.3826], ["Ga", 0.0, 0.0, 0.3826], ["Ga", 0.1667, 0.3333, 0.3826], ["Ga", 0.3333, 0.6667, 0.3826], ["Ga", 0.3333, 0.1667, 0.3826], ["Ga", 0.5, 0.5, 0.3826], ["Ga", 0.6667, 0.8333, 0.3826], ["Ga", 0.5, 0.0, 0.3826], ["Ga", 0.6667, 0.3333, 0.3826], ["Ga", 0.8333, 0.6667, 0.3826], ["Ga", 0.8333, 0.1667, 0.3826], ["N", 0.1667, 0.6667, 0.3687], ["N", 0.3333, 1.0, 0.3687], ["N", 0.1667, 0.1667, 0.3687], ["N", 0.3333, 0.5, 0.3687], ["N", 0.5, 0.8333, 0.3687], ["N", 0.5, 0.3333, 0.3687], ["N", 0.6667, 0.6667, 0.3687], ["N", 0.8333, 1.0, 0.3687], ["N", 0.6667, 0.1667, 0.3687], ["N", 0.8333, 0.5, 0.3687], ["N", 0.0, 0.8333, 0.3687], ["N", 1.0, 0.3333, 0.3687], ["H", 0.3333, 1.0, 0.3466], ["H", 0.1667, 0.1667, 0.3466], ["H", 0.3333, 0.5, 0.3466], ["H", 0.5, 0.8333, 0.3466], ["H", 0.6667, 0.6667, 0.3466], ["H", 0.6667, 0.1667, 0.3466], ["H", 0.8333, 0.5, 0.3466], ["H", 0.0, 0.8333, 0.3466], ["H", 1.0, 0.3333, 0.3466], ["Ga", 0.9979, 0.4962, 0.9979], ["Ga", 0.1666, 0.8326, 0.9978], ["Ga", 0.0009, 0.9981, 0.9982], ["Ga", 0.1622, 0.33, 0.0019], ["Ga", 0.3321, 0.6648, 0.0001], ["Ga", 0.3327, 0.1675, 0.9997], ["Ga", 0.5002, 0.4991, 0.0016], ["Ga", 0.6665, 0.8293, 0.0004], ["Ga", 0.4987, 0.9977, 0.0004], ["Ga", 0.6654, 0.3306, 0.0008], ["Ga", 0.8326, 0.6656, 0.9984], ["Ga", 0.8304, 0.1643, 0.0009], ["N", 0.1641, 0.6638, 0.0126], ["N", 0.3331, 0.9996, 0.0135], ["N", 0.1648, 0.1644, 0.0138], ["N", 0.3315, 0.4972, 0.0144], ["N", 0.5001, 0.8318, 0.0138], ["N", 0.5004, 0.3325, 0.0142], ["N", 0.6678, 0.6646, 0.0142], ["N", 0.8337, 0.9976, 0.0135], ["N", 0.6639, 0.1644, 0.0145], ["N", 0.8332, 0.4992, 0.0129], ["N", 0.9986, 0.831, 0.0129], ["N", 0.997, 0.332, 0.0142], ["Ga", 0.1659, 0.6664, 0.0553], ["Ga", 0.333, 0.9997, 0.0557], ["Ga", 0.1662, 0.1657, 0.056], ["Ga", 0.3331, 0.4999, 0.0564], ["Ga", 0.5002, 0.8334, 0.0561], ["Ga", 0.4999, 0.3328, 0.0563], ["Ga", 0.6677, 0.6667, 0.0562], ["Ga", 0.834, 0.9997, 0.0558], ["Ga", 0.6661, 0.1662, 0.0564], ["Ga", 0.8338, 0.5006, 0.0555], ["Ga", 0.9999, 0.8331, 0.0552], ["Ga", 0.9995, 0.3338, 0.0563], ["N", 0.0, 0.5, 0.0701], ["N", 0.1667, 0.8333, 0.0701], ["N", 0.0, 0.0, 0.0701], ["N", 0.1667, 0.3333, 0.0701], ["N", 0.3333, 0.6667, 0.0701], ["N", 0.3333, 0.1667, 0.0701], ["N", 0.5, 0.5, 0.0701], ["N", 0.6667, 0.8333, 0.0701], ["N", 0.5, 0.0, 0.0701], ["N", 0.6667, 0.3333, 0.0701], ["N", 0.8333, 0.6667, 0.0701], ["N", 0.8333, 0.1667, 0.0701], ["Ga", 0.0, 0.5, 0.1125], ["Ga", 0.1667, 0.8333, 0.1125], ["Ga", 0.0, 0.0, 0.1125], ["Ga", 0.1667, 0.3333, 0.1125], ["Ga", 0.3333, 0.6667, 0.1125], ["Ga", 0.3333, 0.1667, 0.1125], ["Ga", 0.5, 0.5, 0.1125], ["Ga", 0.6667, 0.8333, 0.1125], ["Ga", 0.5, 0.0, 0.1125], ["Ga", 0.6667, 0.3333, 0.1125], ["Ga", 0.8333, 0.6667, 0.1125], ["Ga", 0.8333, 0.1667, 0.1125], ["N", 0.1667, 0.6667, 0.1263], ["N", 0.3333, 1.0, 0.1263], ["N", 0.1667, 0.1667, 0.1263], ["N", 0.3333, 0.5, 0.1263], ["N", 0.5, 0.8333, 0.1263], ["N", 0.5, 0.3333, 0.1263], ["N", 0.6667, 0.6667, 0.1263], ["N", 0.8333, 1.0, 0.1263], ["N", 0.6667, 0.1667, 0.1263], ["N", 0.8333, 0.5, 0.1263], ["N", 0.0, 0.8333, 0.1263], ["N", 1.0, 0.3333, 0.1263], ["Ga", 0.1667, 0.6667, 0.1687], ["Ga", 0.3333, 1.0, 0.1687], ["Ga", 0.1667, 0.1667, 0.1687], ["Ga", 0.3333, 0.5, 0.1687], ["Ga", 0.5, 0.8333, 0.1687], ["Ga", 0.5, 0.3333, 0.1687], ["Ga", 0.6667, 0.6667, 0.1687], ["Ga", 0.8333, 1.0, 0.1687], ["Ga", 0.6667, 0.1667, 0.1687], ["Ga", 0.8333, 0.5, 0.1687], ["Ga", 0.0, 0.8333, 0.1687], ["Ga", 1.0, 0.3333, 0.1687], ["N", 0.0, 0.5, 0.1826], ["N", 0.1667, 0.8333, 0.1826], ["N", 0.0, 0.0, 0.1826], ["N", 0.1667, 0.3333, 0.1826], ["N", 0.3333, 0.6667, 0.1826], ["N", 0.3333, 0.1667, 0.1826], ["N", 0.5, 0.5, 0.1826], ["N", 0.6667, 0.8333, 0.1826], ["N", 0.5, 0.0, 0.1826], ["N", 0.6667, 0.3333, 0.1826], ["N", 0.8333, 0.6667, 0.1826], ["N", 0.8333, 0.1667, 0.1826], ["Ga", 0.0, 0.5, 0.225], ["Ga", 0.1667, 0.8333, 0.225], ["Ga", 0.0, 0.0, 0.225], ["Ga", 0.1667, 0.3333, 0.225], ["Ga", 0.3333, 0.6667, 0.225], ["Ga", 0.3333, 0.1667, 0.225], ["Ga", 0.5, 0.5, 0.225], ["Ga", 0.6667, 0.8333, 0.225], ["Ga", 0.5, 0.0, 0.225], ["Ga", 0.6667, 0.3333, 0.225], ["Ga", 0.8333, 0.6667, 0.225], ["Ga", 0.8333, 0.1667, 0.225], ["N", 0.1667, 0.6667, 0.2388], ["N", 0.3333, 1.0, 0.2388], ["N", 0.1667, 0.1667, 0.2388], ["N", 0.3333, 0.5, 0.2388], ["N", 0.5, 0.8333, 0.2388], ["N", 0.5, 0.3333, 0.2388], ["N", 0.6667, 0.6667, 0.2388], ["N", 0.8333, 1.0, 0.2388], ["N", 0.6667, 0.1667, 0.2388], ["N", 0.8333, 0.5, 0.2388], ["N", 0.0, 0.8333, 0.2388], ["N", 1.0, 0.3333, 0.2388], ["H", 0.3333, 1.0, 0.2609], ["H", 0.1667, 0.1667, 0.2609], ["H", 0.3333, 0.5, 0.2609], ["H", 0.5, 0.8333, 0.2609], ["H", 0.6667, 0.6667, 0.2609], ["H", 0.6667, 0.1667, 0.2609], ["H", 0.8333, 0.5, 0.2609], ["H", 0.0, 0.8333, 0.2609], ["H", 1.0, 0.3333, 0.2609], ["O", 0.4271, 0.4474, 0.8585], ["O", 0.0094, 0.6952, 0.6942], ["Ti", 0.8914, 0.3401, 0.7901], ["O", 0.6738, 0.1391, 0.8659], ["Ti", 0.4727, 0.4819, 0.7846], ["Mg", 0.6145, 0.4865, 0.8709], ["Ti", 0.3321, 0.4907, 0.9425], ["Ti", 0.1712, 0.5015, 0.6611], ["O", 0.1976, 0.7138, 0.7521], ["Mg", 0.6818, 0.1849, 0.672], ["O", 0.6058, 0.272, 0.7587], ["O", 0.0024, 0.0021, 0.9581], ["O", 0.1632, 0.8744, 0.6476], ["Mg", 0.8769, 0.0725, 0.7773], ["O", 0.4283, 0.3115, 0.8015], ["O", 0.9935, 0.0186, 0.6472], ["Mg", 0.8161, 0.484, 0.9382], ["O", 0.3358, 0.1803, 0.9602], ["O", 0.1928, 0.0225, 0.9127], ["O", 0.6637, 0.9461, 0.6963], ["O", 0.825, 0.6577, 0.9575], ["O", 0.986, 0.0106, 0.7536], ["Ti", 0.5902, 0.2767, 0.8076], ["Mg", 0.1681, 0.1686, 0.935], ["Ti", 0.3085, 0.4505, 0.7219], ["Mg", 0.1802, 0.7005, 0.711], ["O", 0.7995, 0.812, 0.9136], ["Mg", 0.3327, 0.0174, 0.9412], ["O", 0.6708, 0.0046, 0.9169], ["O", 0.1539, 0.0098, 0.6934], ["O", 0.0429, 0.9486, 0.8542], ["O", 0.6592, 0.3178, 0.9599], ["O", 0.8308, 0.2012, 0.7564], ["Mg", 0.4924, 0.1277, 0.8723], ["O", 0.8323, 0.9205, 0.8049], ["O", 0.1683, 0.3461, 0.6463], ["O", 0.025, 0.7736, 0.8945], ["O", 0.1719, 0.4699, 0.9151], ["O", 0.3343, 0.3605, 0.9174], ["Mg", 0.5157, 0.3443, 0.6703], ["O", 0.5716, 0.3138, 0.8456], ["O", 0.3178, 0.1333, 0.8613], ["O", 0.4082, 0.6524, 0.7338], ["O", 0.3392, 0.1768, 0.6483], ["O", 0.9724, 0.1753, 0.9149], ["Mg", 0.6954, 0.0455, 0.8318], ["O", 0.5523, 0.9025, 0.7567], ["Mg", 0.8333, 0.9957, 0.9409], ["Mg", 0.8751, 0.825, 0.7735], ["Mg", 0.6179, 0.0996, 0.7627], ["O", 0.337, 0.8648, 0.6921], ["O", 0.9389, 0.4764, 0.7577], ["Mg", 0.4917, 0.3323, 0.9363], ["O", 0.653, 0.8205, 0.6455], ["O", 0.68, 0.3388, 0.649], ["Ti", 0.1672, 0.9332, 0.8777], ["O", 0.8218, 0.2967, 0.915], ["Mg", 0.6703, 0.7635, 0.8251], ["O", 0.4915, 0.011, 0.6489], ["Mg", 0.3708, 0.7303, 0.7718], ["Mg", 0.8053, 0.5977, 0.8159], ["Mg", 0.3362, 0.5147, 0.8856], ["Mg", 0.7681, 0.3867, 0.7321], ["Ti", 0.6559, 0.1638, 0.9386], ["O", 0.5132, 0.1598, 0.9157], ["O", 0.1515, 0.3111, 0.7388], ["Mg", 0.9625, 0.2891, 0.721], ["O", 0.4976, 0.4988, 0.9613], ["Ti", 0.5921, 0.8113, 0.7283], ["O", 0.2587, 0.7442, 0.8061], ["Mg", 0.8452, 0.4929, 0.6742], ["Ti", 0.7941, 0.1205, 0.8892], ["Ti", 0.0754, 0.6386, 0.7807], ["Ti", 0.3411, 0.0145, 0.6751], ["Mg", 0.2091, 0.4611, 0.823], ["O", 0.9734, 0.4668, 0.9581], ["O", 0.8286, 0.0224, 0.8623], ["O", 0.8455, 0.6754, 0.6481], ["O", 0.8456, 0.8401, 0.6858], ["Ti", 0.3539, 0.7791, 0.8407], ["O", 0.0608, 0.4782, 0.8031], ["O", 0.2838, 0.6032, 0.8545], ["O", 0.326, 0.8994, 0.8651], ["O", 0.8851, 0.1921, 0.8107], ["Ti", 0.1256, 0.1165, 0.7297], ["O", 0.6591, 0.504, 0.9135], ["Mg", 0.4874, 0.8432, 0.6681], ["O", 0.7447, 0.6606, 0.85], ["O", 0.6698, 0.8175, 0.9603], ["Ti", 0.0109, 0.3456, 0.9334], ["O", 0.4643, 0.4458, 0.7447], ["O", 0.1577, 0.3378, 0.9611], ["O", 0.6843, 0.4686, 0.7034], ["O", 0.3287, 0.6615, 0.6476], ["O", 0.1762, 0.5093, 0.7], ["O", 0.5028, 0.9965, 0.9594], ["O", 0.4757, 0.1658, 0.6952], ["O", 0.6489, 0.6061, 0.7949], ["Ti", 0.6769, 0.6862, 0.6642], ["Ti", 0.8474, 0.0132, 0.6743], ["Mg", 0.8792, 0.8049, 0.8758], ["O", 0.5396, 0.8394, 0.8315], ["Mg", 0.4597, 0.259, 0.7327], ["O", 0.0171, 0.5049, 0.6477], ["O", 0.3615, 0.5496, 0.7927], ["O", 0.3534, 0.6583, 0.9608], ["O", 0.714, 0.7689, 0.7449], ["O", 0.172, 0.2641, 0.8319], ["Mg", 0.0189, 0.8428, 0.9362], ["Mg", 0.1733, 0.1829, 0.6669], ["Mg", 0.5115, 0.8229, 0.94], ["O", 0.8326, 0.3254, 0.6986], ["O", 0.8143, 0.1572, 0.9615], ["O", 0.987, 0.1412, 0.6969], ["O", 0.572, 0.663, 0.6953], ["O", 0.959, 0.7097, 0.7884], ["O", 0.5901, 0.1161, 0.8054], ["O", 0.3273, 0.3427, 0.6952], ["Mg", 0.9851, 0.0721, 0.8353], ["O", 0.1739, 0.8513, 0.959], ["O", 0.2727, 0.136, 0.7456], ["Ti", 0.3404, 0.2782, 0.8409], ["O", 0.7804, 0.4079, 0.8074], ["Mg", 0.6424, 0.5876, 0.7255], ["Ti", 0.0127, 0.835, 0.6743], ["Ti", 0.6675, 0.6651, 0.9328], ["O", 0.5489, 0.5155, 0.6464], ["O", 0.4899, 0.6444, 0.9161], ["O", 0.8042, 0.1239, 0.649]]}, "definitions": "The barrier for holes is the channel's valence edge less the insulator's, and that for electrons is the insulator's conduction edge less the channel's. By our own rule, the glass's valence edge passes over one filled level for every 20 anions, which in oxides usually puts it 0.2 to 0.7 eV under the highest, and with nitrogen can put it further. Its conduction edge passes over up to as many empty levels that are spread over fewer than ten atoms.", "run_times": ["r²SCAN and HSE06 on the channel's crystal (4 atoms): 11 s on 16 vCPUs (Intel Xeon).", "melt, quench and vibrations of the glass with PET-MAD, 6 runs (120 atoms): 4,976 to 8,808 s each on 4 vCPUs (AMD EPYC).", "r²SCAN relaxation of the glass in the DFT code, 6 runs (120 atoms): 245 to 860 s each on 16 vCPUs (AMD EPYC, Intel Xeon).", "levels of the glass in the DFT code, once with HSE06 and twice with dielectric-dependent PBE0, 6 runs (120 atoms): 356 to 1,437 s each on 16 vCPUs (AMD EPYC, Intel Xeon).", "melt and quench of the insulator on the channel with PET-MAD, 10 runs (297 atoms): 1,451 to 3,775 s each on 16 vCPUs (AMD EPYC).", "r²SCAN relaxation of the stack in the DFT code, 10 runs (387 atoms): 356 to 854 s each on 16 vCPUs (Intel Xeon)."]}